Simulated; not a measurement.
{"formula": "Y6N3SeS2", "space_group": "C2/m", "property": "optical response and colour of a metal", "method": {"name": "r²SCAN", "program": "dft", "known_error": "In our tests on 21 metals, its reflectance near 633 nm missed the measured one by 4 percentage points in the median, but by 19 to 28 in copper, TiN and AuAl₂, and in an earlier test by 38 in VN."}, "notes": ["The spectrum is that of independent particles, without local fields or spin–orbit coupling. The free electrons' damping isn't calculated, but taken as 0.1 eV. The transitions between bands are smeared by 0.1 eV, and their lifetimes, which would smooth peaks and dips, are left out.", "A reflectance is a flat surface's at normal incidence, and the colour is that of its mirror reflection in daylight. They and ε are means over polarisations. The film is free-standing and has that mean ε, and the sunlight is AM1.5G. The sphere is far smaller than the wavelength, and a value for a range is a mean over photon energy. The dip is the lowest clear local minimum from 390 to 750 nm, and its place is only rough.", "The lowest plasmon is taken as the first energy at which ε₁ rises through zero with an ε₂ under 2, or under 5 if that zero is sharp. The strongest peak of energy loss can lie far higher."], "structure": {"cell": {"a": 16.427, "b": 3.641, "c": 7.584, "beta": 106.55}, "sites": [["Y", "4i", 0.1584, 0, 0.1055], ["Y", "4i", 0.1781, 0, 0.5612], ["Y", "4i", 0.49, 0, 0.7794], ["N", "2a", 0, 0, 0], ["N", "4i", 0.3329, 0, 0.6683], ["Se", "2c", 0, 0, 0.5], ["S", "4i", 0.3334, 0, 0.1672]], "relaxed_in": "r²SCAN", "starting_structure": "a calculated one from the Alexandria database"}, "values": {"unscreened_plasma_energy_of_free_electrons_eV": 4.03, "least_unscreened_plasma_energy_over_polarisations_eV": 3.35, "polarisation_of_plasmon_and_onset": "in the direction in which the crystal conducts best", "lowest_plasmon_eV": 2.26, "interband_onset_eV": null, "width_of_clear_window_above_plasmon_eV": 0.0, "reflectance_percent": {"450 nm": 12, "550 nm": 21, "633 nm": 45, "650 nm": 48}, "permittivity_at_633_nm": {"ε1": -2.0, "ε2": 4.5}, "dip_in_reflectance": {"wavelength_nm": 490, "reflectance_percent": 10}, "interband_ε2": {"0.5 eV": 1.2, "0.75 eV": 3.9, "1 eV": 10, "1.25 eV": 5.0, "1.5 eV": 9.7, "2 eV": 3.9, "3 eV": 1.8, "5 eV": 6.0}, "plasmonic_quality_−ε1/ε2_at_633_nm": 0.43, "colour_CIELAB": {"L*": 56, "a*": 24, "b*": 27, "C*": 36}, "sunlight_absorbed_by_an_opaque_piece_percent": 56, "daylight_through_a_10_nm_film_percent": 74, "width_of_hyperbolic_range_eV": 0.33, "absorption_of_a_small_sphere_in_water_um2_per_um3": {"400 to 700 nm": 23, "700 to 1350 nm": 13}, "mean_interband_ε2_from_800_to_2500_nm": 6.5}, "ground_state": {"method": "r²SCAN", "program": "dft", "energy_above_hull_meV_per_atom": 31, "magnetic_order": "none"}, "notes_on_the_results": {"notes": ["The free electrons' plasma energy is 4.03 eV (4.4 at 47° from a, 4.3 along b and 3.3 at 31° from c). The plasmon is given for light polarised in the direction in which the crystal conducts best. With the transitions between bands, the lowest plasmon lies at 2.26 eV, where that polarisation's ε₁ rises through zero and ε₂, with the free electrons' part, is 1.8.", "Up to 8 eV, the mean ε₂ of the transitions between bands has local peaks of 13 at 0.9 eV, 10 at 1.6 eV and 4.9 at 3.8 eV. For light polarised in the direction in which the crystal conducts best, the ε₂ of the transitions between bands is already over 1 at 0.3 eV, the lowest energy that is looked at, so no onset is given. It is over 1 at the plasmon, so no clear window, in which it would stay under 1, opens there.", "At 633 nm, depending on the polarisation, the reflectance runs from 41 to 47%, a contrast of 6 points.", "Between 0.5 and 5 eV, a small sphere of it in water absorbs with its most prominent peak at 1.98 eV, where its cross-section for each volume is 48 μm² per μm³ and ε is −2.2 + 3.0i for the polarisation that absorbs most. The sphere's plasmon needs ε₁ near −3.5 and a small ε₂.", "From 1.05 eV to 1.38 eV the crystal is hyperbolic: ε₁ is negative for one polarisation and positive for another, and in both larger in size than ε₂. The loss matters least at 1.20 eV, where ε is −11 + 8.8i along b and 6.8 + 1.6i at 34° from c. Its lower end is set by the positive ε₁, and just beyond it ε is 1.8 + 2.1i at 34° from c. Its upper end is set by the negative ε₁, and just beyond it ε is −6.5 + 6.5i along b."]}, "run_times": {"this_property": ["r²SCAN single point with independent-particle optics (12 atoms, 288 k-points, 150 bands, k·p interpolation between the k-points): 46 s on 16 vCPUs (AMD EPYC)."]}}